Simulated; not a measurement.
{"title": "On fluorinated MgO(111), with 13.1 F per nm², one Mg atom takes 2 Cl in exchange for the surface's halide", "sort": "ligand exchange", "process": "A model of a step in thermal atomic layer etching. Materials and reagents are varied systematically, so this pair needn't be a known or workable etch.", "surface": "fluorinated MgO(111), with 13.1 F per nm². The reacting atom is one of the top Mg atoms, chosen for its bonds to F. It starts with 3 O and 3 F as neighbours, of which no F is terminal.", "notation": "Each energy is that of its equation's right side less the left, so it's negative where energy is released. What isn't in square brackets is a gas.", "series": [{"series": "On fluorides and fluorinated surfaces, a metal atom takes 2 Cl in exchange for the surface's halide", "what_changes": "the surface", "here": "fluorinated MgO(111), with 13.1 F per nm²"}, {"series": "On fluorinated MgO(111), with 13.1 F per nm², one Mg atom takes 2 of an anionic ligand in exchange for the surface's halide", "what_changes": "the ligand", "here": "Cl"}, {"series": "On fluorinated MgO(111), with 13.1 F per nm², one Mg atom takes one Cl after another", "what_changes": "their number", "here": 2}, {"series": "On fluorides and fluorinated surfaces, a metal atom takes as many Cl as its valence", "what_changes": "the surface", "here": "fluorinated MgO(111), with 13.1 F per nm²"}], "method": {"slab": "The slab was cut from the bulk crystal, with 3 layers of Mg, of which the lowest is held. Its outer plane is of F. Its back has the same ending, which is held too. For this record DFT relaxed all but the 32 held atoms of the slab's 112 (Mg₄₈O₃₂F₃₂), in a periodic cell of 11.87 by 11.87 Å at 120° (1.22 nm²) that is 27.5 Å high.", "dft": "Plane-wave PAW DFT in our DFT code, with a cutoff of 570 eV (around which the plane waves fade out), the Γ point alone, Gaussian smearing of 0.02 eV and a dipole correction. Each gas is one molecule in a box, at the same cutoff. Structures were converged on r²SCAN+rVV10's own forces, to 0.03 eV/Å unless a doubt says otherwise, by our optimiser, in which a learned potential only chooses the next point. Each energy is then a single point with a search for lower electronic states, magnetic ones included. The values in HSE06-D3(BJ), rev-vdW-DF2, RPBE and ωB97M-V are such single points on r²SCAN+rVV10's structures, and not those methods' own minima or saddles. RPBE has no dispersion term, so can put a state that dispersion binds, as it does a large adsorbed molecule, far too high.", "search": "Each changed surface was searched with the potential PET-MAD-S 1.6, learned from r²SCAN without spin, with D3(BJ) added, in 144 to 480 relaxations from random starts, short hot dynamics, ligands placed anew and hops of anions. Only forms in which every ligand is whole and bonded to the reacting atom, and no other metal atom has moved by over 1.6 Å, were counted. Those counts include a deeper search, from new starts and with more moves of anions, for the surface with 2 Cl on its Mg atom and 2 F fewer and the surface without its Mg atom and 2 F. The vacancy was also searched without the limit on moves, which gained 0.1 eV at most. Molecules' shapes and spins were searched with the learned potential OrbMol-v2. DFT relaxed the lowest one or few of each, and its own lowest is given. A lower form may exist."}, "known_errors": ["This sort missed our check against the temperatures at which chlorosilanes and TiCl₄ begin to etch fluoride powders, which tests only an order. Over 17 cases, the energy of an atom's whole removal from one flat face in r²SCAN+rVV10 put 28 of 38 like pairs (74%) in the measured order, where the mark was 75% and chance gives 50%. Those cases rest on seven slabs, and no other ligand or sort of surface was tested.", "A search with twice the effort and another seed led DFT to a form of one of the changed surfaces over 0.1 eV lower in 11 of 46 repeated cases (by up to 1.33 eV). Those repeats were made without any deeper search. On halides, slabs with 1.5 to 2.1 times the atoms changed 12 cases' energies by 0.076 eV on average (2.1% of their mean size), and by at most 0.22. VASP, on the same structures and where it found the same total moments, changed 26 cases' energies by 0.035 eV on average (1.3% of their mean size), and by at most 0.18. A finer k-mesh changed 24 cases' energies by 0.007 eV on average (0.2% of their mean size), and by at most 0.08.", "With two or more ligands on the atom, one search alone can miss a far lower form. ", "Molecules and crystals passed our check of the changes between like cases, against measured or tabulated enthalpies, which include the vibrations that these energies lack. r²SCAN+rVV10's mean errors, with their shares of the enthalpies' mean size, were 0.17 eV (5%) for 19 sublimations of halides, 0.10 eV (9%) for 13 gaseous dimers and adducts, 0.31 eV (33%) for 9 gas reactions that each exchange two to four F for Cl (half of it from InF₃ alone) and 0.33 eV (35%) for 4 reactions that form gaseous acetylacetonates. In the first two groups its values mostly lie above the enthalpies. On r²SCAN+rVV10's structures the four shares were 4, 8, 50 and 52% in HSE06-D3(BJ); 11, 10, 39 and 46% in rev-vdW-DF2; 43, 42, 41 and 53% in RPBE; 4, 5, 35 and 24% in ωB97M-V.", "Energies are electronic ones, extrapolated to no smearing, with no zero-point, thermal or entropy terms and no spin–orbit coupling. They hold for this slab and coverage, and the slab's size wasn't varied for this case.", "These are differences between minima. No barrier was calculated, nor any decomposition of the ligands, and each gas is the one written molecule, though some would condense or form larger ones."], "doubts": ["Its metal atoms are sixfold, under a closed layer of bridging F, so it's probably far less reactive than a rough fluorinated surface."], "values": [{"quantity": "energy to take up the last ligand from its acid", "definition": "[the surface with 1 Cl on its Mg atom and 1 F fewer] + HCl → [the surface with 2 Cl on its Mg atom and 2 F fewer] + HF", "eV": {"r²SCAN+rVV10": 0.87, "HSE06-D3(BJ)": 0.64, "rev-vdW-DF2": 0.89, "RPBE": 1.07, "ωB97M-V": 0.81}, "agreement": "The 4 methods with dispersion agree on the sign, and span 0.25 eV, or 29% of r²SCAN+rVV10's value. RPBE, without dispersion, has the same sign as r²SCAN+rVV10."}, {"quantity": "energy for the atom to leave with its ligands", "definition": "[the surface with 2 Cl on its Mg atom and 2 F fewer] → [the surface without its Mg atom and 2 F] + MgCl₂", "eV": {"r²SCAN+rVV10": 5.15, "HSE06-D3(BJ)": 5.45, "rev-vdW-DF2": 4.37, "RPBE": 2.77, "ωB97M-V": 5.08}, "agreement": "The 4 methods with dispersion agree on the sign, and span 1.08 eV, or 21% of r²SCAN+rVV10's value. RPBE, without dispersion, has the same sign as r²SCAN+rVV10."}, {"quantity": "energy for the atom to leave as its plain halide", "definition": "[the starting surface] → [the surface without its Mg atom and 2 F] + MgF₂", "eV": {"r²SCAN+rVV10": 7.15, "HSE06-D3(BJ)": 7.12, "rev-vdW-DF2": 6.29, "RPBE": 5.1, "ωB97M-V": 6.96}, "agreement": "The 4 methods with dispersion agree on the sign, and span 0.86 eV, or 12% of r²SCAN+rVV10's value. RPBE, without dispersion, has the same sign as r²SCAN+rVV10."}, {"quantity": "energy of the whole removal from this site", "definition": "[the starting surface] + 2 HCl → [the surface without its Mg atom and 2 F] + MgCl₂ + 2 HF", "eV": {"r²SCAN+rVV10": 6.74, "HSE06-D3(BJ)": 6.6, "rev-vdW-DF2": 6.02, "RPBE": 4.75, "ωB97M-V": 6.55}, "agreement": "The 4 methods with dispersion agree on the sign, and span 0.72 eV, or 11% of r²SCAN+rVV10's value. RPBE, without dispersion, has the same sign as r²SCAN+rVV10."}, {"quantity": "energy to take up the last ligand from another reagent", "definition": "[the surface with 1 Cl on its Mg atom and 1 F fewer] + SiCl₄ → [the surface with 2 Cl on its Mg atom and 2 F fewer] + SiFCl₃", "eV": {"r²SCAN+rVV10": 0.33, "HSE06-D3(BJ)": 0.21, "rev-vdW-DF2": 0.41, "RPBE": 0.6, "ωB97M-V": 0.28}, "agreement": "The 4 methods with dispersion agree on the sign, and span 0.20 eV, or 61% of r²SCAN+rVV10's value. RPBE, without dispersion, has the same sign as r²SCAN+rVV10."}, {"quantity": "energy of the whole removal from this site by that reagent", "definition": "[the starting surface] + 2 SiCl₄ → [the surface without its Mg atom and 2 F] + MgCl₂ + 2 SiFCl₃", "eV": {"r²SCAN+rVV10": 5.65, "HSE06-D3(BJ)": 5.74, "rev-vdW-DF2": 5.06, "RPBE": 3.83, "ωB97M-V": 5.5}, "agreement": "The 4 methods with dispersion agree on the sign, and span 0.68 eV, or 12% of r²SCAN+rVV10's value. RPBE, without dispersion, has the same sign as r²SCAN+rVV10."}], "notes": ["In the search for the surface with 2 Cl on its Mg atom and 2 F fewer, the learned potential met a form 0.13 eV below its own lowest, in which a ligand was no longer bonded to the reacting atom, and which DFT didn't calculate. That form was passed over, so the state may be metastable."], "states": {"about": "All of these are r²SCAN+rVV10's, unless a key names another method. An atom's number is its place in the cell, and a bonded neighbour is any atom within about 1.3 times the sum of the covalent radii. A slab's gap and edges are those of the whole thin slab at its k-points, surface states and underside included, so they aren't the material's own. Where a molecule has no bound empty level, its LUMO is a state of its box. The dipole is the whole cell's, and is positive where its positive end is on top. Numbers differ from state to state. Positions are those of the reacting atom, its ligands and their bonded neighbours, or of the atoms around a vacancy, with the vacuum along +z.", "each": [{"state": "the starting surface", "formula": "Mg₄₈O₃₂F₃₂", "bonded_neighbours_Å": {"Mg81": "F111 1.96, F106 1.96, F107 1.96, O70 2.10, O65 2.10, O69 2.10"}, "bonds_that_tie_it_to_the_surface_Å": {"Mg81": [1.96, 1.96, 1.96, 2.1, 2.1, 2.1]}, "bader_charges_e": {"Mg81": 1.76}, "gap_eV": {"r²SCAN+rVV10": 6.24, "HSE06-D3(BJ)": 7.16}, "band_edges_from_the_vacuum_eV": {"r²SCAN+rVV10": {"highest_filled": -8.13, "lowest_empty": -1.89}, "HSE06-D3(BJ)": {"highest_filled": -8.96, "lowest_empty": -1.8}}, "dipole_e_Å": 0.0, "positions_Å": "O65 2.96 5.14 10.60; O69 5.93 5.14 10.60; O70 4.45 7.71 10.60; Mg81 4.45 6.00 11.82; F106 4.45 4.28 12.78; F107 2.96 6.85 12.78; F111 5.93 6.85 12.78"}, {"state": "the surface with 1 Cl on its Mg atom and 1 F fewer", "formula": "Mg₄₈O₃₂ClF₃₁", "bonded_neighbours_Å": {"Mg81": "F106 1.97, F110 1.97, O70 2.08, O65 2.10, O69 2.10, Cl112 2.42"}, "bonds_that_tie_it_to_the_surface_Å": {"Mg81": [1.97, 1.97, 2.08, 2.1, 2.1]}, "ligands'_bonds_to_metal_atoms_Å": ["Cl: Cl112–Mg81 2.42, Cl112–Mg84 2.42, Cl112–Mg96 2.42"], "rise_from_its_starting_place_Å": 0.02, "bader_charges_e": {"Mg81": 1.75, "Cl112": -0.84}, "gap_eV": {"r²SCAN+rVV10": 6.27, "HSE06-D3(BJ)": 7.19}, "dipole_e_Å": -0.1}, {"state": "the surface with 2 Cl on its Mg atom and 2 F fewer", "formula": "Mg₄₈O₃₂Cl₂F₃₀", "bonded_neighbours_Å": {"Mg81": "F106 1.97, O65 2.09, O70 2.09, O69 2.10, Cl112 2.45, Cl111 2.45"}, "bonds_that_tie_it_to_the_surface_Å": {"Mg81": [1.97, 2.09, 2.09, 2.1]}, "ligands'_bonds_to_metal_atoms_Å": ["Cl: Cl111–Mg81 2.45, Cl111–Mg85 2.41, Cl111–Mg86 2.38", "Cl: Cl112–Mg81 2.45, Cl112–Mg84 2.41, Cl112–Mg96 2.38"], "rise_from_its_starting_place_Å": 0.05, "bader_charges_e": {"Mg81": 1.74, "Cl111": -0.84, "Cl112": -0.84, "sum over the ligands": -1.68}, "gap_eV": {"r²SCAN+rVV10": 6.28, "HSE06-D3(BJ)": 7.14}, "band_edges_from_the_vacuum_eV": {"r²SCAN+rVV10": {"highest_filled": -8.39, "lowest_empty": -2.11}, "HSE06-D3(BJ)": {"highest_filled": -9.15, "lowest_empty": -2.01}}, "dipole_e_Å": -0.19, "positions_Å": "O65 2.97 5.13 10.63; O69 5.92 5.15 10.68; O70 4.46 7.71 10.63; Mg81 4.41 6.02 11.86; Mg84 5.97 3.40 11.84; Mg85 7.46 5.98 11.84; Mg86 5.93 8.63 11.82; Mg96 2.91 3.39 11.82; F106 2.90 6.89 12.77; Cl111 5.99 6.95 13.49; Cl112 4.39 4.19 13.49"}, {"state": "HCl", "formula": "HCl", "bonded_neighbours_Å": {"H1": "Cl2 1.28"}, "bader_charges_e": {"H1": 0.29, "Cl2": -0.29}}, {"state": "HF", "formula": "HF", "bonded_neighbours_Å": {"H1": "F2 0.92"}, "bader_charges_e": {"H1": 0.72, "F2": -0.72}}, {"state": "the surface without its Mg atom and 2 F", "formula": "Mg₄₇O₃₂F₃₀", "bonded_neighbours_Å": {"F105": "Mg81 1.89, Mg92 1.89", "O69": "Mg83 1.99, Mg84 1.99, Mg61 2.05, Mg57 2.08, Mg62 2.09", "O70": "Mg85 1.98, Mg63 2.01, Mg62 2.04, Mg81 2.06, Mg58 2.07", "O65": "Mg95 1.98, Mg53 2.01, Mg57 2.04, Mg92 2.06, Mg58 2.07", "Mg85": "F109 1.94, F99 1.99, O70 1.98, O75 2.00, O74 2.05", "Mg95": "F101 1.94, F100 1.99, O65 1.98, O80 2.00, O68 2.05", "Mg84": "F108 1.96, F98 1.97, O69 1.99, O73 2.00, O74 2.03", "Mg83": "F108 1.96, F104 1.97, O69 1.99, O72 2.00, O68 2.03"}, "gap_eV": {"r²SCAN+rVV10": 4.98, "HSE06-D3(BJ)": 6.04}, "dipole_e_Å": 0.24, "positions_Å": "O65 2.88 5.07 10.55; O69 6.02 5.09 10.58; O70 4.47 7.81 10.55; Mg83 6.01 3.43 11.68; Mg84 7.45 5.92 11.68; Mg85 5.87 8.64 11.68; Mg95 2.87 3.44 11.68; F105 2.88 6.90 12.90"}, {"state": "MgCl₂", "formula": "MgCl₂", "bonded_neighbours_Å": {"Mg1": "Cl3 2.17, Cl2 2.17"}, "bader_charges_e": {"Mg1": 1.7, "Cl2": -0.85, "Cl3": -0.85}, "homo_lumo_gap_eV": {"r²SCAN+rVV10": 5.94, "HSE06-D3(BJ)": 6.44}, "positions_Å": "Mg1 8.50 8.00 8.00; Cl2 10.53 7.66 8.71; Cl3 6.48 8.34 7.29"}, {"state": "MgF₂", "formula": "MgF₂", "bonded_neighbours_Å": {"Mg1": "F3 1.74, F2 1.74"}, "bader_charges_e": {"Mg1": 1.78, "F3": -0.89}}, {"state": "SiCl₄", "formula": "SiCl₄", "bonded_neighbours_Å": {"Si1": "Cl3 2.02, Cl2 2.02, Cl5 2.02, Cl4 2.02"}, "bader_charges_e": {"Si1": 3.03, "Cl5": -0.76}}, {"state": "SiFCl₃", "formula": "SiCl₃F", "bonded_neighbours_Å": {"Si1": "F2 1.57, Cl3 2.01, Cl4 2.01, Cl5 2.01"}, "bader_charges_e": {"Si1": 3.14, "F2": -0.86, "Cl5": -0.76}}]}, "run_times": ["r²SCAN+rVV10 relaxation in our DFT code, with the learned potential PET-MAD choosing the steps, 5 runs (109 to 112 atoms): 34 to 74 s each on 16 vCPUs (AMD EPYC, Intel Xeon).", "r²SCAN+rVV10 single point in our DFT code, with a search for lower electronic states, 5 runs (109 to 112 atoms): 49 to 97 s each on 16 vCPUs (AMD EPYC, Intel Xeon 6975P-C).", "search for low forms with the learned potential PET-MAD and D3(BJ), 8 runs (109 to 112 atoms): 661 to 3,581 s each on 16 vCPUs (AMD EPYC, Intel Xeon).", "rev-vdW-DF2 single point in our DFT code, with a search for lower electronic states, 5 runs (109 to 112 atoms): 35 to 64 s each on 16 vCPUs (AMD EPYC, AMD EPYC 9755, Intel Xeon).", "RPBE single point in our DFT code, with a search for lower electronic states, 5 runs (109 to 112 atoms): 25 to 64 s each on 16 vCPUs (AMD EPYC, Intel Xeon).", "HSE06-D3(BJ) single point in our DFT code, with a search for lower electronic states, 5 runs (109 to 112 atoms): 13 to 19 s each on one H100.", "ωB97M-V single point in our DFT code, with a search for lower electronic states, 5 runs (109 to 112 atoms): 22 to 30 s each on one H100.", "search for a molecule's low forms with the learned potential OrbMol-v2, 6 runs (2 to 5 atoms): 8 to 19 s each on 8 vCPUs (AMD EPYC).", "r²SCAN+rVV10 relaxation of a molecule in our DFT code, with the learned potential OrbMol-v2 choosing the steps, 6 runs (2 to 5 atoms): 12 to 17 s each on 16 vCPUs (AMD EPYC).", "r²SCAN+rVV10 single point of a molecule in our DFT code, with a search for lower electronic states, 6 runs (2 to 5 atoms): 31 to 37 s each on 8 vCPUs (AMD EPYC).", "rev-vdW-DF2 single point of a molecule in our DFT code, with a search for lower electronic states, 6 runs (2 to 5 atoms): 17 to 26 s each on 8 vCPUs (AMD EPYC).", "RPBE single point of a molecule in our DFT code, with a search for lower electronic states, 6 runs (2 to 5 atoms): 9 to 12 s each on 8 vCPUs (AMD EPYC).", "HSE06-D3(BJ) single point of a molecule in our DFT code, with a search for lower electronic states, 6 runs (2 to 5 atoms): 17 to 28 s each on 8 vCPUs (AMD EPYC).", "ωB97M-V single point of a molecule in our DFT code, with a search for lower electronic states, 6 runs (2 to 5 atoms): 52 to 99 s each on 8 vCPUs (AMD EPYC)."]}